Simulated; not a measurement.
{"formula": "FrK3Se2", "space_group": "Pmc2_1", "property": "relaxed structure and formation energy", "method": {"name": "r²SCAN+rVV10", "program": "dft", "known_error": "On compounds with a large volume per atom in our tests, it missed measured formation enthalpies by 0.06 eV per atom and volumes by 1.7% on average."}, "notes": ["A learned potential took the relaxation's first steps, and DFT finished it. No distortion of lower symmetry was looked for, except any that an order of spins or orbitals brings, so the crystal may be unstable against one.", "The values with spin–orbit coupling rest on a further run, with no atom moved. All the others leave it out.", "The hull is built from a list of measured and predicted phases of these elements, in the same method. Most of those were relaxed by a learned potential and then loosely by DFT, which in a few left the potential's cell as it was.", "A label such as K1 counts that element's sites, in the structure's order.", "The formation energy is relative to bcc Fr (a calculated form, as the solid has never been made), bcc K and trigonal Se.", "Our list of phases has no other structure of this formula, so none was compared.", "Nearly all the compounds of Fr from which the hull is built are copies of like elements' compounds, so a missing competing phase is likelier than usual.", "Francium has no stable isotope, so this crystal is radioactive.", "The gap in r²SCAN+rVV10 is typically 20 to 30% too narrow, by our tests."], "values": {"formation_energy_eV_per_atom": -1.278, "energy_above_hull_meV_per_atom": 17, "band_gap_eV": 2.33, "gap_is_direct": false, "least_direct_gap_eV": 2.37, "density_g_per_cm3": 3.81, "volume_Å3_per_atom": 36.21, "magnetic_order": "none", "formation_energy_with_spin_orbit_eV_per_atom": -1.28, "band_gap_with_spin_orbit_eV": 2.29, "least_direct_gap_with_spin_orbit_eV": 2.29, "dimensions_of_bonding": 3, "is_polar": true, "nearest_neighbours_Å": {"K–Se": 3.16, "Fr–Se": 3.59}, "neighbours": {"Fr": "5 Se (1 at 3.59, 2 at 3.68 and 2 at 3.84 Å) and 2 K at 3.82 Å", "K1": "4 Se (1 at 3.16, 2 at 3.21 and 1 at 3.25 Å) [KSe₄ tetrahedron, angles 103 to 115°]", "K2": "4 Se (2 at 3.26, 1 at 3.31 and 1 at 3.37 Å) [KSe₄ tetrahedron, angles 103 to 119°]", "K3": "5 Se (1 at 3.40, 2 at 3.67 and 2 at 3.73 Å) [KSe₅ square pyramid]", "Se1": "8 K (4 at 3.16 to 3.26 and 4 at 3.67 to 3.73 Å) and 1 Fr at 3.59 Å", "Se2": "5 K at 3.21 to 3.40 Å and 4 Fr (2 at 3.68 and 2 at 3.84 Å)"}, "shortest_distances_of_other_pairs_Å": {"K–K": 3.79}, "lowest_mixture_of_other_formulas": [{"formula": "K2Se", "space_group": "Fm-3m", "share_of_atoms": 0.5, "formation_energy_eV_per_atom": -1.292, "structure_is_from": "the Materials Project"}, {"formula": "FrKSe", "space_group": "Pnma", "share_of_atoms": 0.5, "formation_energy_eV_per_atom": -1.298, "structure_is_by_analogy": true}], "energy_above_that_mixture_meV_per_atom": 17}, "structure": {"cell": {"a": 5.232, "b": 9.75, "c": 8.52}, "sites": [["Fr", "2a", 0, 0.0655, 0], ["K", "2a", 0, 0.3293, 0.3735], ["K", "2b", 0.5, 0.1768, 0.6733], ["K", "2b", 0.5, 0.4327, 0.0454], ["Se", "2a", 0, 0.3642, 0.7531], ["Se", "2b", 0.5, 0.1544, 0.2859]], "relaxed_in": "r²SCAN+rVV10", "before_relaxation": {"source": "a guess, made by putting other elements into another crystal's structure, with its cell estimated from like compounds, by learned potentials and a fit to DFT's volumes", "space_group": "Pmc2_1", "cell": {"a": 5.213, "b": 9.918, "c": 8.618}, "sites": [["Fr", "2a", 0, 0.0663, 0], ["K", "2a", 0, 0.3288, 0.3754], ["K", "2b", 0.5, 0.1761, 0.6721], ["K", "2b", 0.5, 0.4292, 0.0476], ["Se", "2a", 0, 0.3634, 0.7568], ["Se", "2b", 0.5, 0.1508, 0.285]]}}, "notes_on_the_results": {"notes": ["The relaxed crystal is itself among the listed phases, one built by analogy with a form of CsK₃Se₂.", "No moments survive from a start with parallel spins.", "The band gap is indirect, from the zone-boundary point k = (0.5, 0, 0) to Γ. The least direct gap lies at Γ. Here k is in the reciprocal axes of the conventional cell."]}, "run_times": {"relaxation_and_ground_state": ["The learned potential PET-MAD, first guess at the structure, which DFT may not use (12 atoms): 9 s on 4 vCPUs (AMD EPYC).", "r²SCAN+rVV10 single point, 2 runs (12 atoms): 26 s (16 k-points) and 2.6 min (24 k-points, spin-polarised) on 4 vCPUs (Intel Xeon).", "r²SCAN+rVV10 relaxation (12 atoms, 24 k-points, 9 steps): 7.9 min on 4 vCPUs (Intel Xeon).", "r²SCAN+rVV10 relaxation (12 atoms, 90 k-points, 2 steps): 27 s on 16 vCPUs (Intel Xeon).", "r²SCAN+rVV10 single point with band energies (12 atoms, 24 k-points, bands at 55 k-points): 19 s on 16 vCPUs (Intel Xeon).", "r²SCAN+rVV10 single point with band energies (12 atoms, 24 k-points, bands at 8 k-points): 80 s on 4 vCPUs (Intel Xeon).", "r²SCAN+rVV10+SOC single point with band energies (12 atoms, 16 k-points, bands at 12 k-points): 57 s on 16 vCPUs (Intel Xeon).", "Together these used 77 vCPU-minutes."]}}